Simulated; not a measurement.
{"formula": "Cs3Ag2PbCl9", "space_group": "P-3m1", "property": "electric field gradients and quadrupole couplings", "method": {"name": "r²SCAN+rVV10", "program": "dft", "known_error": "In our tests on 74 crystals, none a known magnet or with a U, 83 quadrupole couplings lay typically 10% from the measured ones, but small ones can be far off, and in four salts with nearly degenerate d orbitals Fe's Mössbauer splittings were mostly 1.6 to 3 times too large."}, "notes": ["The gradients are for atoms at rest. Vzz is the tensor's principal value of largest size. A coupling is the size of eQVzz/h, for the isotope's tabulated quadrupole moment Q (Stone, IAEA, INDC(NDS)-0833, 2021). A site's number counts its element's sites in the structure's order.", "Spin–orbit coupling is left out, which can move the gradients at and beside Pb. In our tests it moved some heavy elements' by next to nothing, and Bi's in Bi₂Se₃ by over half.", "The gradients are those of the magnetic state, whose order, uneven filling of the orbitals or slight distortion can give a site a gradient or an asymmetry that the structure's symmetry forbids. Where it makes a site's atoms differ, the largest is given. An NQR line leaves out the hyperfine field of that order, which would split it.", "The remaining notes are on the crystal's structure and ground state.", "Without a U, r²SCAN+rVV10 can turn an insulating oxide or halide with moments into a metal.", "r²SCAN+rVV10 can give a metal moments that are too large, or that the real one lacks, and can choose the wrong order."], "caution": "Some of these results are doubtful; see the notes after them.", "structure": {"cell": {"a": 7.405, "c": 9.106}, "sites": [["Cs", "1a", 0, 0, 0], ["Cs", "2d", "1/3", "2/3", 0.3209], ["Ag", "2d", "1/3", "2/3", 0.8436], ["Pb", "1b", 0, 0, 0.5], ["Cl", "3e", 0.5, 0, 0], ["Cl", "6i", 0.1717, 0.8283, 0.6702]], "relaxed_in": "r²SCAN+rVV10", "starting_structure": "a calculated one from the Alexandria database"}, "values": {"sites": {"Cs1": {"Vzz_1e21_V_per_m2": 2.36, "asymmetry": 0.0, "isotope": "133Cs", "quadrupole_coupling_size_MHz": 0.196, "highest_NQR_line_MHz": 0.042}, "Cs2": {"Vzz_1e21_V_per_m2": -0.92, "asymmetry": 0.0, "isotope": "133Cs", "quadrupole_coupling_size_MHz": 0.076, "highest_NQR_line_MHz": 0.016}, "Ag": {"Vzz_1e21_V_per_m2": -0.02}, "Pb": {"Vzz_1e21_V_per_m2": null}, "Cl1": {"Vzz_1e21_V_per_m2": 17.0, "asymmetry": 0.0, "Vzz_axis": "towards a neighbouring Ag", "isotope": "35Cl", "quadrupole_coupling_size_MHz": 33.7, "highest_NQR_line_MHz": 16.8}, "Cl2": {"Vzz_1e21_V_per_m2": 16.4, "asymmetry": 0.0, "Vzz_axis": "along its bonds to Ag and Pb", "isotope": "35Cl", "quadrupole_coupling_size_MHz": 32.4, "highest_NQR_line_MHz": 16.2}}}, "ground_state": {"method": "r²SCAN+rVV10", "program": "dft", "energy_above_hull_meV_per_atom": 13, "magnetic_order": "antiferromagnetic", "kind_of_order_is_decided_in_this_method": false}, "notes_on_the_results": {"notes": ["In 10²¹ V/m², Vzz comes out as +0.13 (asymmetry 0.00) at Pb. That isn't given as a value, since it changes much with the k-points.", "By Löwdin's projections, Cl1's p orbital along the axis of Vzz holds 1.69 electrons, and the two across it 1.90 each on average; Cl2's p orbital along the axis of Vzz holds 1.64 electrons, and the two across it 1.89 each on average. These counts move charge from anions to cations, so they compare only between sites with like neighbours, and to about 0.03 electron. In our tests such counts followed large changes of a gradient, but not always those of about 10%.", "At Cs1, Cs2 and Ag, a coarser mesh of k-points may change the gradient by up to a quarter, or by 0.04 × 10²¹ V/m² where it is small.", "At Ag the asymmetry comes out as 0.00. Only Vzz is given as a value, and it shows only that the gradient is near zero, since in a metal so small a one may be mostly the k-mesh's noise.", "The remaining notes are on the crystal's structure and ground state.", "The magnetic order is undecided, since the lowest states are too close to rank with confidence.", "The ground state's Fermi level lies about 0.9 eV below a gap of about 2.6 eV, with 4 holes between them for every 30 atoms."]}, "run_times": {"this_property": ["r²SCAN+rVV10 single point with electric field gradients, 2 runs (30 atoms, spin-polarised): 23 s (72 k-points) and 1.9 min (144 k-points) on 16 vCPUs.", "r²SCAN+rVV10 single point (30 atoms, 144 k-points, spin-polarised): 43 s on 16 vCPUs (AMD EPYC).", "Together these used 49 vCPU-minutes."]}}